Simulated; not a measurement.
{"material": "NiZn on ZnTe(110)", "family": "metallic compounds on III–V and II–VI semiconductors", "design": {"semiconductor": "ZnTe", "face": "(110)", "contact": "NiZn"}, "name": "NiZn on ZnTe(110)", "semiconductor": "ZnTe", "semiconductor_face": "(110)", "contact": "NiZn", "contact_structure": "relaxed from COD 1538139", "contact_space_group": "P4/mmm", "spin": "none, so any magnetic order is left out", "terminating_element": null, "segregated_element": null, "method": "Periodic cells of alternating semiconductor and contact, each with two interfaces and its own orientation of the contact, which takes the strain. The learned potential PET-MAD chose each cell's endings and arrangement. Our DFT code then relaxed all but the semiconductor's middle in r²SCAN (PAW, 480 eV). A barrier joins r²SCAN's Fermi level to the bulk's HSE06 band edges through the electrostatic potential in that middle, with spin–orbit coupling in the valence edge. It and the interface energy are means of the cell's two interfaces. The interface energy is against the bulk semiconductor and the strained contact, whose strain energy is the learned potential's, at the chemical potentials given, which are in the middle of any range that is left free, and against the pure element for any added atoms. That with no reservoir has each cell at the potentials that favour it least, of those that the two crystals allow. A relaxation has settled once its forces are under 0.12 eV/Å and the next step promises under 0.03 eV, or once they are under 0.35 eV/Å and two steps have gained under 0.03 eV.", "check_against_measurements": {"summary": "This method failed its comparison with measurements on such contacts. Against 47 published barriers of cleanly laid contacts on III–V crystals, nearly all pure metals and two on an antimony-covered face, it was 0.30 eV off (root mean square), and 0.19 eV too low on average. The difference between two contacts on one crystal was 0.22 eV off, which is worse than the 0.17 eV of predicting none, though the difference between two semiconductors under one metal did beat that. These compounds, the ordered alloys and interface energies are unchecked. So these values are this method's, and aren't known to be a real contact's.", "properties": {}}, "notes": ["every interface is clean and at 0 K; the search lets the outer 3 to 4 Å of each crystal mix, which for a reactive metal can take up most or all of the contact, as that may be only 11 Å thick", "the search is short and can miss the lowest arrangement, and the barriers have no image lowering or band bending", "the k-mesh is shifted to leave out the zone's centre, so states at a band's very edge aren't sampled; a negative barrier means that the Fermi level lies in the band, and its size is rough", "VASP supplied the band edges' small steps from the k-mesh to the true extrema, and the spin–orbit shift", "the comparison with measurements above has no II–VI crystal; in a separate one, electron barriers on ZnS, ZnTe and CdTe were nearly 0.4 eV too low"], "electron_barrier_eV": 1.16, "hole_barrier_eV": 0.8, "hse06_band_gap_eV": 1.96, "interface_energy_J_per_m2": 1.11, "interface_energy_with_no_reservoir_J_per_m2": 1.39, "values_are": "means over the cells", "cells_without_a_result": 0, "barrier_standard_error_eV": 0.08, "barrier_standard_error_is": "from these cells' scatter", "chemical_potentials_against_the_elements_eV": {"Zn": -0.25, "Te": -0.88, "Ni": -0.25}, "cells": [{"contact_face": "(001)", "contact_strains_percent": [1.7, -4.1], "area_angstrom2": 105.8, "formula": "Ni60Te48Zn123", "electron_barrier_eV": 1.08, "hole_barrier_eV": 0.88, "interface_energy_J_per_m2": 1.11, "k_mesh": [4, 2, 1], "largest_force_eV_per_angstrom": 0.029, "relaxation_settled": true, "thickest_mixed_layer_angstrom": 0.0, "contact_atoms": 135, "contact_atoms_over_3.6_angstrom_from_the_semiconductors": 109, "structure_from_the_learned_potential": {"lattice_angstrom": [[0.0, 6.115, 0.0], [-17.295, 0.0, 0.0], [-2.72, -1.835, 41.652]], "species": ["Zn", "Zn", "Zn", "Zn", "Zn", "Zn", "Zn", "Zn", "Zn", "Zn", "Zn", "Zn", "Zn", "Zn", "Zn", "Ni", "Ni", "Ni", "Ni", "Ni", "Ni", "Ni", "Ni", "Ni", "Ni", "Ni", "Ni", "Ni", "Ni", "Ni", "Zn", "Zn", "Zn", "Zn", "Zn", "Zn", "Zn", "Zn", "Zn", "Zn", "Zn", "Zn", "Zn", "Zn", "Zn", "Zn", "Zn", "Zn", "Zn", "Te", "Te", "Te", "Te", "Te", "Te", "Te", "Zn", "Te", "Zn", "Zn", "Zn", "Zn", "Te", "Zn", "Zn", "Zn", "Te", "Te", "Te", "Te", "Te", "Te", "Te", "Zn", "Zn", "Zn", "Zn", "Te", "Te", "Te", "Te", "Zn", "Zn", "Zn", "Zn", "Te", "Te", "Te", "Te", "Zn", "Zn", "Zn", "Zn", "Te", "Te", "Te", "Te", "Zn", "Zn", "Zn", "Zn", "Te", "Te", "Te", "Te", "Zn", "Zn", "Zn", "Zn", "Te", "Te", "Te", "Te", "Zn", "Zn", "Zn", "Zn", "Te", "Te", "Te", "Zn", "Zn", "Zn", "Te", "Zn", "Zn", "Zn", "Zn", "Zn", "Te", "Te", "Te", "Te", "Te", "Te", "Te", "Te", "Zn", "Zn", "Zn", "Zn", "Zn", "Zn", "Zn", "Zn", "Zn", "Zn", "Zn", "Zn", "Zn", "Zn", "Zn", "Zn", "Zn", "Zn", "Zn", "Ni", "Ni", "Ni", "Ni", "Ni", "Ni", "Ni", "Ni", "Ni", "Ni", "Ni", "Ni", "Ni", "Ni", "Ni", "Zn", "Zn", "Zn", "Zn", "Zn", "Zn", "Zn", "Zn", "Zn", "Zn", "Zn", "Zn", "Zn", "Zn", "Zn", "Ni", "Ni", "Ni", "Ni", "Ni", "Ni", "Ni", "Ni", "Ni", "Ni", "Ni", "Ni", "Ni", "Ni", "Ni", "Zn", "Zn", "Zn", "Zn", "Zn", "Zn", "Zn", "Zn", "Zn", "Zn", "Zn", "Zn", "Zn", "Zn", "Zn", "Ni", "Ni", "Ni", "Ni", "Ni", "Ni", "Ni", "Ni", "Ni", "Ni", "Ni", "Ni", "Ni", "Ni", "Ni"], "cartesian_positions_angstrom": [[-12.486, 1.752, -17.602], [-11.328, 5.403, -17.594], [-10.169, 2.959, -17.595], [-3.269, 0.526, -17.582], [-5.573, 5.425, -17.584], [-0.94, 1.728, -17.577], [-15.919, 2.949, -17.573], [-13.624, 4.187, -17.574], [-7.884, 4.208, -17.574], [-4.424, 2.975, -17.552], [-6.732, 1.774, -17.556], [-14.799, 0.517, -17.562], [-2.078, 4.17, -17.544], [-9.012, 0.519, -17.559], [-17.082, 5.389, -17.532], [-13.048, 6.056, -15.986], [-10.757, 1.126, -15.972], [-3.834, 4.818, -15.968], [-1.542, 6.045, -15.933], [-9.632, 4.772, -15.936], [-11.885, 3.547, -15.938], [-2.672, 2.313, -15.923], [-7.252, 6.055, -15.924], [-5.012, 1.141, -15.919], [-15.341, 4.746, -15.902], [-16.514, 1.134, -15.898], [-6.188, 3.643, -15.898], [-14.196, 2.363, -15.894], [-0.32, 3.493, -15.885], [-8.467, 2.396, -15.881], [-4.408, 3.0, -14.417], [-2.078, 4.191, -14.415], [-9.036, 0.506, -14.389], [-11.359, 5.39, -14.373], [-14.776, 0.439, -14.349], [-17.101, 5.343, -14.334], [-12.464, 1.76, -14.343], [-3.307, 0.483, -14.313], [-6.747, 1.845, -14.304], [-13.574, 4.222, -14.299], [-0.945, 1.701, -14.278], [-5.548, 5.404, -14.269], [-10.163, 2.97, -14.259], [-7.908, 4.295, -14.256], [-15.882, 2.961, -14.208], [-13.044, 5.869, -12.243], [-8.492, 5.73, -12.067], [-4.348, 5.939, -12.01], [-17.3, 6.009, -11.952], [-10.783, 1.513, -11.94], [-15.193, 1.618, -11.819], [-2.168, 1.52, -11.801], [-6.496, 1.443, -11.699], [-12.957, 4.651, -9.818], [-4.318, 4.584, -9.731], [-17.284, 4.579, -9.722], [-10.85, 3.048, -9.735], [-8.683, 4.553, -9.72], [-6.492, 3.092, -9.64], [-2.161, 3.093, -9.638], [-15.085, 3.128, -9.628], [-12.959, 6.103, -7.575], [-10.822, 1.533, -7.583], [-8.664, 6.118, -7.561], [-4.323, 6.112, -7.56], [-17.286, 6.113, -7.556], [-15.119, 1.518, -7.559], [-2.158, 1.51, -7.55], [-6.491, 1.51, -7.545], [-12.971, 4.586, -5.405], [-8.647, 4.586, -5.405], [-4.324, 4.586, -5.405], [0.0, 4.586, -5.405], [-10.809, 3.057, -5.405], [-6.486, 3.057, -5.405], [-2.162, 3.057, -5.405], [-15.133, 3.057, -5.405], [-10.809, 1.529, -3.243], [-6.486, 1.529, -3.243], [-2.162, 1.529, -3.243], [-15.133, 1.529, -3.243], [-8.647, 0.0, -3.243], [-4.324, 0.0, -3.243], [0.0, 0.0, -3.243], [-12.971, 0.0, -3.243], [-8.647, 4.586, -1.081], [-4.324, 4.586, -1.081], [0.0, 4.586, -1.081], [-12.971, 4.586, -1.081], [-6.486, 3.057, -1.081], [-2.162, 3.057, -1.081], [-15.133, 3.057, -1.081], [-10.809, 3.057, -1.081], [-6.486, 1.529, 1.081], [-2.162, 1.529, 1.081], [-15.133, 1.529, 1.081], [-10.809, 1.529, 1.081], [-4.324, 0.0, 1.081], [0.0, 0.0, 1.081], [-12.971, 0.0, 1.081], [-8.647, 0.0, 1.081], [-4.324, 4.586, 3.243], [0.0, 4.586, 3.243], [-12.971, 4.586, 3.243], [-8.647, 4.586, 3.243], [-2.162, 3.057, 3.243], [-15.133, 3.057, 3.243], [-10.809, 3.057, 3.243], [-6.486, 3.057, 3.243], [-2.162, 1.529, 5.405], [-15.133, 1.529, 5.405], [-10.809, 1.529, 5.405], [-6.486, 1.529, 5.405], [0.0, 0.0, 5.405], [-12.971, 0.0, 5.405], [-8.647, 0.0, 5.405], [-4.324, 0.0, 5.405], [-17.297, 4.565, 7.543], [-12.964, 4.564, 7.546], [-8.63, 4.572, 7.555], [-10.797, 3.055, 7.558], [-15.131, 3.053, 7.563], [-2.174, 3.059, 7.565], [-4.332, 4.586, 7.58], [-6.47, 3.044, 7.576], [-8.595, 0.068, 9.626], [-12.963, 0.034, 9.633], [-17.294, 0.03, 9.642], [-4.357, 6.102, 9.733], [-10.793, 1.518, 9.719], [-2.192, 1.49, 9.721], [-15.12, 1.52, 9.729], [-6.465, 1.586, 9.815], [-17.29, 4.488, 11.696], [-12.963, 4.574, 11.796], [-8.693, 4.663, 11.812], [-4.284, 4.565, 11.94], [-10.803, 2.946, 11.95], [-15.14, 2.88, 12.004], [-1.993, 2.661, 12.069], [-6.545, 2.808, 12.236], [-9.383, 6.02, 14.204], [-3.666, 6.031, 14.262], [-1.412, 1.242, 14.255], [-16.346, 2.352, 14.264], [-11.741, 4.761, 14.272], [-7.077, 1.17, 14.291], [-0.25, 4.906, 14.3], [-14.104, 3.544, 14.307], [-5.966, 4.822, 14.338], [-10.601, 2.289, 14.333], [-8.278, 3.5, 14.346], [-4.861, 2.338, 14.366], [-2.538, 3.566, 14.384], [-12.872, 1.138, 14.406], [-15.203, 6.063, 14.409], [-1.967, 5.455, 15.879], [-11.115, 0.437, 15.882], [-7.696, 5.425, 15.89], [-10.015, 4.194, 15.894], [-16.982, 0.588, 15.894], [-8.84, 1.69, 15.899], [-15.807, 4.203, 15.915], [-13.465, 5.374, 15.92], [-0.755, 3.001, 15.923], [-3.135, 1.719, 15.937], [-5.388, 0.496, 15.935], [-12.338, 2.992, 15.931], [-14.628, 1.764, 15.963], [-4.259, 4.185, 15.97], [-6.549, 3.0, 15.984], [-10.581, 2.334, 17.53], [-12.872, 1.115, 17.541], [-2.513, 3.58, 17.56], [-8.299, 3.576, 17.559], [-0.231, 4.834, 17.554], [-15.218, 6.035, 17.55], [-1.382, 1.153, 17.572], [-7.124, 1.131, 17.576], [-9.417, 6.007, 17.573], [-16.364, 2.369, 17.581], [-11.731, 4.787, 17.577], [-3.669, 6.018, 17.592], [-14.062, 3.585, 17.58], [-4.83, 2.348, 17.597], [-5.987, 4.811, 17.599], [-12.312, 2.948, 19.175], [-11.16, 0.517, 19.183], [-10.008, 4.173, 19.193], [-14.617, 1.735, 19.181], [-13.476, 5.42, 19.175], [-0.796, 2.978, 19.196], [-16.935, 0.525, 19.191], [-15.792, 4.205, 19.184], [-3.098, 1.745, 19.209], [-1.943, 5.412, 19.2], [-6.563, 2.969, 19.206], [-5.401, 0.518, 19.214], [-4.247, 4.183, 19.203], [-8.861, 1.743, 19.191], [-7.706, 5.406, 19.209], [-11.745, 4.799, 20.806], [-10.588, 2.354, 20.823], [-9.439, 6.026, 20.82], [-14.05, 3.58, 20.803], [-12.891, 1.128, 20.816], [-0.214, 4.803, 20.826], [-16.354, 2.359, 20.813], [-15.198, 6.025, 20.817], [-2.519, 3.576, 20.835], [-1.366, 1.133, 20.827], [-5.975, 4.799, 20.846], [-4.826, 2.353, 20.837], [-3.672, 6.018, 20.842], [-8.282, 3.578, 20.84], [-7.134, 1.135, 20.833], [-12.321, 2.97, 22.438], [-11.163, 0.517, 22.45], [-10.021, 4.201, 22.449], [-14.623, 1.745, 22.438], [-13.465, 5.401, 22.447], [-0.786, 2.962, 22.46], [-16.929, 0.518, 22.445], [-15.781, 4.188, 22.445], [-3.088, 1.737, 22.466], [-1.938, 5.397, 22.46], [-6.546, 2.956, 22.472], [-5.405, 0.526, 22.472], [-4.241, 4.17, 22.476], [-8.864, 1.746, 22.461], [-7.72, 5.426, 22.464]]}, "structure_relaxed_in_r2scan": {"lattice_angstrom": [[0.0, 6.115, 0.0], [-17.295, 0.0, 0.0], [-2.73, -1.845, 41.686]], "species": ["Zn", "Zn", "Zn", "Zn", "Zn", "Zn", "Zn", "Zn", "Zn", "Zn", "Zn", "Zn", "Zn", "Zn", "Zn", "Ni", "Ni", "Ni", "Ni", "Ni", "Ni", "Ni", "Ni", "Ni", "Ni", "Ni", "Ni", "Ni", "Ni", "Ni", "Zn", "Zn", "Zn", "Zn", "Zn", "Zn", "Zn", "Zn", "Zn", "Zn", "Zn", "Zn", "Zn", "Zn", "Zn", "Zn", "Zn", "Zn", "Zn", "Te", "Te", "Te", "Te", "Te", "Te", "Te", "Zn", "Te", "Zn", "Zn", "Zn", "Zn", "Te", "Zn", "Zn", "Zn", "Te", "Te", "Te", "Te", "Te", "Te", "Te", "Zn", "Zn", "Zn", "Zn", "Te", "Te", "Te", "Te", "Zn", "Zn", "Zn", "Zn", "Te", "Te", "Te", "Te", "Zn", "Zn", "Zn", "Zn", "Te", "Te", "Te", "Te", "Zn", "Zn", "Zn", "Zn", "Te", "Te", "Te", "Te", "Zn", "Zn", "Zn", "Zn", "Te", "Te", "Te", "Te", "Zn", "Zn", "Zn", "Zn", "Te", "Te", "Te", "Zn", "Zn", "Zn", "Te", "Zn", "Zn", "Zn", "Zn", "Zn", "Te", "Te", "Te", "Te", "Te", "Te", "Te", "Te", "Zn", "Zn", "Zn", "Zn", "Zn", "Zn", "Zn", "Zn", "Zn", "Zn", "Zn", "Zn", "Zn", "Zn", "Zn", "Zn", "Zn", "Zn", "Zn", "Ni", "Ni", "Ni", "Ni", "Ni", "Ni", "Ni", "Ni", "Ni", "Ni", "Ni", "Ni", "Ni", "Ni", "Ni", "Zn", "Zn", "Zn", "Zn", "Zn", "Zn", "Zn", "Zn", "Zn", "Zn", "Zn", "Zn", "Zn", "Zn", "Zn", "Ni", "Ni", "Ni", "Ni", "Ni", "Ni", "Ni", "Ni", "Ni", "Ni", "Ni", "Ni", "Ni", "Ni", "Ni", "Zn", "Zn", "Zn", "Zn", "Zn", "Zn", "Zn", "Zn", "Zn", "Zn", "Zn", "Zn", "Zn", "Zn", "Zn", "Ni", "Ni", "Ni", "Ni", "Ni", "Ni", "Ni", "Ni", "Ni", "Ni", "Ni", "Ni", "Ni", "Ni", "Ni"], "cartesian_positions_angstrom": [[-12.478, 1.761, -17.612], [-11.328, 5.41, -17.606], [-10.166, 2.962, -17.594], [-3.264, 0.526, -17.597], [-5.563, 5.423, -17.588], [-0.936, 1.733, -17.594], [-15.918, 2.96, -17.579], [-13.622, 4.199, -17.577], [-7.886, 4.22, -17.575], [-4.425, 2.988, -17.558], [-6.726, 1.78, -17.56], [-14.796, 0.519, -17.566], [-2.066, 4.179, -17.554], [-9.002, 0.519, -17.562], [-17.077, 5.394, -17.528], [-13.044, 6.056, -15.985], [-10.751, 1.124, -15.976], [-3.818, 4.822, -15.967], [-1.544, 6.057, -15.935], [-9.632, 4.778, -15.936], [-11.89, 3.57, -15.938], [-2.665, 2.321, -15.939], [-7.244, 6.062, -15.924], [-5.002, 1.136, -15.926], [-15.339, 4.749, -15.894], [-16.518, 1.142, -15.899], [-6.193, 3.649, -15.9], [-14.191, 2.37, -15.906], [-0.318, 3.502, -15.893], [-8.46, 2.402, -15.883], [-4.403, 3.003, -14.443], [-2.073, 4.198, -14.403], [-9.033, 0.505, -14.399], [-11.357, 5.392, -14.357], [-14.771, 0.46, -14.367], [-17.098, 5.343, -14.315], [-12.452, 1.762, -14.38], [-3.301, 0.492, -14.316], [-6.729, 1.85, -14.305], [-13.582, 4.237, -14.275], [-0.958, 1.724, -14.291], [-5.524, 5.388, -14.27], [-10.17, 2.963, -14.271], [-7.92, 4.315, -14.232], [-15.879, 2.951, -14.213], [-13.037, 5.868, -12.244], [-8.503, 5.742, -12.053], [-4.391, 5.961, -12.006], [-17.321, 5.98, -11.935], [-10.79, 1.522, -11.927], [-15.212, 1.6, -11.82], [-2.176, 1.509, -11.793], [-6.521, 1.457, -11.689], [-12.97, 4.649, -9.814], [-4.329, 4.581, -9.738], [-17.29, 4.56, -9.706], [-10.867, 3.046, -9.734], [-8.695, 4.549, -9.711], [-6.506, 3.094, -9.64], [-2.174, 3.089, -9.644], [-15.088, 3.115, -9.632], [-12.963, 6.101, -7.584], [-10.826, 1.532, -7.568], [-8.668, 6.12, -7.572], [-4.33, 6.108, -7.574], [-17.293, 6.115, -7.567], [-15.123, 1.515, -7.549], [-2.166, 1.51, -7.542], [-6.493, 1.511, -7.535], [-12.971, 4.586, -5.405], [-8.647, 4.586, -5.405], [-4.324, 4.586, -5.405], [0.0, 4.586, -5.405], [-10.809, 3.057, -5.405], [-6.486, 3.057, -5.405], [-2.162, 3.057, -5.405], [-15.133, 3.057, -5.405], [-10.809, 1.529, -3.243], [-6.486, 1.529, -3.243], [-2.162, 1.529, -3.243], [-15.133, 1.529, -3.243], [-8.647, 0.0, -3.243], [-4.324, 0.0, -3.243], [0.0, 0.0, -3.243], [-12.971, 0.0, -3.243], [-8.647, 4.586, -1.081], [-4.324, 4.586, -1.081], [0.0, 4.586, -1.081], [-12.971, 4.586, -1.081], [-6.486, 3.057, -1.081], [-2.162, 3.057, -1.081], [-15.133, 3.057, -1.081], [-10.809, 3.057, -1.081], [-6.486, 1.529, 1.081], [-2.162, 1.529, 1.081], [-15.133, 1.529, 1.081], [-10.809, 1.529, 1.081], [-4.324, 0.0, 1.081], [0.0, 0.0, 1.081], [-12.971, 0.0, 1.081], [-8.647, 0.0, 1.081], [-4.324, 4.586, 3.243], [0.0, 4.586, 3.243], [-12.971, 4.586, 3.243], [-8.647, 4.586, 3.243], [-2.162, 3.057, 3.243], [-15.133, 3.057, 3.243], [-10.809, 3.057, 3.243], [-6.486, 3.057, 3.243], [-2.162, 1.529, 5.405], [-15.133, 1.529, 5.405], [-10.809, 1.529, 5.405], [-6.486, 1.529, 5.405], [0.0, 0.0, 5.405], [-12.971, 0.0, 5.405], [-8.647, 0.0, 5.405], [-4.324, 0.0, 5.405], [-17.299, 4.57, 7.535], [-12.972, 4.57, 7.541], [-8.634, 4.576, 7.548], [-10.804, 3.06, 7.568], [-15.136, 3.053, 7.574], [-2.178, 3.064, 7.573], [-4.336, 4.591, 7.567], [-6.473, 3.046, 7.584], [-8.597, 0.066, 9.627], [-12.974, 0.039, 9.64], [-17.307, 0.041, 9.639], [-4.374, 6.107, 9.733], [-10.797, 1.513, 9.71], [-2.202, 1.496, 9.712], [-15.131, 1.529, 9.737], [-6.477, 1.597, 9.814], [-17.316, 4.518, 11.686], [-12.972, 4.576, 11.786], [-8.712, 4.668, 11.813], [-4.286, 4.584, 11.925], [-10.813, 2.942, 11.935], [-15.183, 2.912, 12.006], [-1.993, 2.686, 12.053], [-6.525, 2.822, 12.243], [-9.382, 6.004, 14.204], [-3.675, 6.014, 14.264], [-1.417, 1.25, 14.22], [-16.319, 2.32, 14.262], [-11.757, 4.774, 14.28], [-7.079, 1.168, 14.265], [-0.231, 4.898, 14.302], [-14.102, 3.539, 14.31], [-5.961, 4.812, 14.37], [-10.598, 2.277, 14.31], [-8.275, 3.508, 14.353], [-4.86, 2.326, 14.352], [-2.534, 3.553, 14.397], [-12.873, 1.13, 14.405], [-15.203, 6.05, 14.44], [-1.966, 5.453, 15.876], [-11.114, 0.434, 15.884], [-7.702, 5.423, 15.892], [-10.022, 4.192, 15.892], [-16.993, 0.583, 15.888], [-8.836, 1.685, 15.886], [-15.802, 4.178, 15.923], [-13.465, 5.37, 15.933], [-0.746, 2.994, 15.922], [-3.134, 1.712, 15.93], [-5.393, 0.498, 15.928], [-12.338, 2.992, 15.926], [-14.616, 1.756, 15.964], [-4.26, 4.177, 15.97], [-6.55, 2.989, 15.978], [-10.58, 2.326, 17.518], [-12.865, 1.113, 17.544], [-2.508, 3.569, 17.556], [-8.302, 3.571, 17.55], [-0.234, 4.833, 17.551], [-15.225, 6.034, 17.549], [-1.387, 1.15, 17.563], [-7.128, 1.132, 17.57], [-9.419, 6.007, 17.576], [-16.358, 2.352, 17.581], [-11.73, 4.781, 17.587], [-3.675, 6.012, 17.586], [-14.06, 3.579, 17.587], [-4.835, 2.341, 17.594], [-5.989, 4.811, 17.6], [-12.311, 2.942, 19.183], [-11.158, 0.517, 19.186], [-10.008, 4.166, 19.196], [-14.611, 1.729, 19.194], [-13.48, 5.424, 19.165], [-0.794, 2.978, 19.202], [-16.94, 0.52, 19.186], [-15.802, 4.199, 19.181], [-3.1, 1.739, 19.208], [-1.949, 5.412, 19.186], [-6.571, 2.972, 19.215], [-5.402, 0.518, 19.212], [-4.249, 4.178, 19.198], [-8.864, 1.746, 19.194], [-7.709, 5.4, 19.2], [-11.75, 4.798, 20.819], [-10.592, 2.347, 20.837], [-9.443, 6.023, 20.832], [-14.055, 3.585, 20.809], [-12.888, 1.116, 20.837], [-0.225, 4.807, 20.833], [-16.355, 2.348, 20.828], [-15.202, 6.021, 20.829], [-2.521, 3.578, 20.844], [-1.368, 1.122, 20.835], [-5.978, 4.804, 20.858], [-4.827, 2.345, 20.844], [-3.676, 6.013, 20.852], [-8.286, 3.582, 20.856], [-7.139, 1.121, 20.839], [-12.33, 2.967, 22.454], [-11.164, 0.512, 22.489], [-10.024, 4.204, 22.477], [-14.624, 1.747, 22.46], [-13.466, 5.398, 22.483], [-0.793, 2.958, 22.478], [-16.934, 0.512, 22.48], [-15.793, 4.191, 22.459], [-3.087, 1.735, 22.48], [-1.941, 5.396, 22.492], [-6.547, 2.951, 22.48], [-5.412, 0.53, 22.507], [-4.244, 4.166, 22.493], [-8.87, 1.741, 22.482], [-7.727, 5.423, 22.496]]}}, {"contact_face": "(001)", "contact_strains_percent": [1.7, -4.1], "area_angstrom2": 105.8, "formula": "Ni60Te48Zn123", "electron_barrier_eV": 1.09, "hole_barrier_eV": 0.87, "interface_energy_J_per_m2": 1.11, "k_mesh": [4, 2, 1], "largest_force_eV_per_angstrom": 0.041, "relaxation_settled": true, "thickest_mixed_layer_angstrom": 0.0, "contact_atoms": 135, "contact_atoms_over_3.6_angstrom_from_the_semiconductors": 106, "structure_from_the_learned_potential": {"lattice_angstrom": [[-8.647, 0.0, 0.0], [-4.324, -12.229, 0.0], [1.266, 3.39, 41.636]], "species": ["Zn", "Zn", "Zn", "Zn", "Zn", "Zn", "Zn", "Zn", "Zn", "Zn", "Zn", "Zn", "Zn", "Zn", "Zn", "Ni", "Ni", "Ni", "Ni", "Ni", "Ni", "Ni", "Ni", "Ni", "Ni", "Ni", "Ni", "Ni", "Ni", "Ni", "Zn", "Zn", "Zn", "Zn", "Zn", "Zn", "Zn", "Zn", "Zn", "Zn", "Zn", "Zn", "Zn", "Zn", "Zn", "Zn", "Zn", "Zn", "Zn", "Te", "Te", "Te", "Te", "Te", "Te", "Te", "Te", "Zn", "Zn", "Zn", "Zn", "Zn", "Zn", "Te", "Zn", "Zn", "Te", "Te", "Te", "Te", "Te", "Te", "Te", "Zn", "Zn", "Zn", "Zn", "Te", "Te", "Te", "Te", "Zn", "Zn", "Zn", "Zn", "Te", "Te", "Te", "Te", "Zn", "Zn", "Zn", "Zn", "Te", "Te", "Te", "Te", "Zn", "Zn", "Zn", "Zn", "Te", "Te", "Te", "Te", "Zn", "Zn", "Zn", "Zn", "Te", "Te", "Te", "Te", "Zn", "Zn", "Zn", "Zn", "Te", "Te", "Te", "Zn", "Zn", "Te", "Zn", "Zn", "Zn", "Zn", "Zn", "Zn", "Te", "Te", "Te", "Te", "Te", "Te", "Te", "Te", "Zn", "Zn", "Zn", "Zn", "Zn", "Zn", "Zn", "Zn", "Zn", "Zn", "Zn", "Zn", "Zn", "Zn", "Zn", "Zn", "Zn", "Zn", "Zn", "Ni", "Ni", "Ni", "Ni", "Ni", "Ni", "Ni", "Ni", "Ni", "Ni", "Ni", "Ni", "Ni", "Ni", "Ni", "Zn", "Zn", "Zn", "Zn", "Zn", "Zn", "Zn", "Zn", "Zn", "Zn", "Zn", "Zn", "Zn", "Zn", "Zn", "Ni", "Ni", "Ni", "Ni", "Ni", "Ni", "Ni", "Ni", "Ni", "Ni", "Ni", "Ni", "Ni", "Ni", "Ni", "Zn", "Zn", "Zn", "Zn", "Zn", "Zn", "Zn", "Zn", "Zn", "Zn", "Zn", "Zn", "Zn", "Zn", "Zn", "Ni", "Ni", "Ni", "Ni", "Ni", "Ni", "Ni", "Ni", "Ni", "Ni", "Ni", "Ni", "Ni", "Ni", "Ni"], "cartesian_positions_angstrom": [[-10.488, -8.781, -17.588], [-2.735, -6.321, -17.587], [-9.652, -3.075, -17.58], [-4.464, -9.586, -17.577], [-1.864, -0.617, -17.581], [-3.575, -3.861, -17.571], [-5.307, -7.135, -17.568], [-12.245, -12.036, -17.57], [-6.18, -4.673, -17.564], [-7.05, -10.381, -17.569], [-7.037, -2.254, -17.562], [-9.614, -11.204, -17.56], [-4.43, -1.418, -17.556], [-8.779, -5.52, -17.552], [-7.925, -7.946, -17.551], [-3.555, -7.982, -15.969], [-6.173, -0.611, -15.958], [-8.8, -1.466, -15.962], [-1.872, -4.717, -15.94], [-5.344, -11.214, -15.945], [-11.358, -10.412, -15.945], [-4.454, -5.481, -15.94], [-7.004, -6.309, -15.934], [-9.713, -7.167, -15.923], [-7.855, -12.008, -15.908], [-6.205, -8.732, -15.902], [-7.931, -3.881, -15.902], [-2.702, -2.23, -15.894], [-5.271, -3.038, -15.888], [-8.766, -9.569, -15.869], [-4.452, -9.58, -14.408], [-12.249, -12.063, -14.388], [-8.794, -5.543, -14.377], [-7.029, -2.216, -14.371], [-9.614, -11.267, -14.339], [-6.17, -4.653, -14.331], [-2.808, -6.378, -14.323], [-5.286, -7.145, -14.322], [-3.562, -3.852, -14.305], [-9.636, -3.074, -14.301], [-7.047, -10.319, -14.294], [-1.808, -0.611, -14.287], [-4.425, -1.408, -14.273], [-7.938, -7.878, -14.267], [-10.493, -8.811, -14.264], [-4.288, -6.308, -12.101], [-4.422, -0.158, -12.06], [-8.48, -6.488, -12.051], [-0.132, -0.176, -12.044], [-2.07, -4.529, -11.935], [-10.907, -10.589, -11.897], [-6.584, -10.761, -11.717], [-6.449, -4.697, -11.696], [-4.352, -1.51, -9.768], [-4.285, -7.627, -9.756], [-8.65, -1.522, -9.759], [-8.661, -7.656, -9.703], [-2.184, -3.024, -9.716], [-6.488, -3.021, -9.656], [-6.463, -9.109, -9.64], [-10.808, -9.165, -9.64], [-4.32, -6.118, -7.567], [-4.315, -0.014, -7.57], [-2.173, -4.573, -7.584], [-8.654, -0.009, -7.565], [-8.659, -6.093, -7.547], [-6.482, -10.71, -7.553], [-6.487, -4.597, -7.551], [-10.808, -10.733, -7.551], [-8.647, -7.643, -5.405], [-4.324, -7.643, -5.405], [-4.324, -1.529, -5.405], [-8.647, -1.529, -5.405], [-6.486, -3.057, -5.405], [-2.162, -3.057, -5.405], [-6.486, -9.172, -5.405], [-10.809, -9.172, -5.405], [-6.486, -4.586, -3.243], [-2.162, -4.586, -3.243], [-6.486, -10.701, -3.243], [-10.809, -10.701, -3.243], [-8.647, -12.229, -3.243], [-4.324, -12.229, -3.243], [-4.324, -6.115, -3.243], [-8.647, -6.115, -3.243], [-4.324, -1.529, -1.081], [-8.647, -1.529, -1.081], [-4.324, -7.643, -1.081], [-8.647, -7.643, -1.081], [-6.486, -9.172, -1.081], [-10.809, -9.172, -1.081], [-2.162, -3.057, -1.081], [-6.486, -3.057, -1.081], [-6.486, -10.701, 1.081], [-10.809, -10.701, 1.081], [-2.162, -4.586, 1.081], [-6.486, -4.586, 1.081], [-4.324, -6.115, 1.081], [-8.647, -6.115, 1.081], [-4.324, -12.229, 1.081], [-8.647, -12.229, 1.081], [-4.324, -7.643, 3.243], [-8.647, -7.643, 3.243], [-8.647, -1.529, 3.243], [-4.324, -1.529, 3.243], [-2.162, -3.057, 3.243], [-6.486, -3.057, 3.243], [-10.809, -9.172, 3.243], [-6.486, -9.172, 3.243], [-2.162, -4.586, 5.405], [-6.486, -4.586, 5.405], [-10.809, -10.701, 5.405], [-6.486, -10.701, 5.405], [-4.324, -12.229, 5.405], [-8.647, -12.229, 5.405], [-8.647, -6.115, 5.405], [-4.324, -6.115, 5.405], [-8.649, -1.565, 7.547], [-8.651, -7.658, 7.548], [-4.322, -1.542, 7.549], [-10.823, -9.152, 7.549], [-2.171, -3.069, 7.567], [-4.339, -7.636, 7.58], [-6.485, -9.18, 7.572], [-6.479, -3.075, 7.575], [-8.65, -0.0, 9.64], [-8.631, -12.173, 9.638], [-8.653, -6.082, 9.654], [-4.347, -6.091, 9.718], [-10.829, -10.725, 9.696], [-2.17, -4.59, 9.751], [-6.454, -10.692, 9.76], [-6.516, -4.578, 9.768], [-8.629, -7.763, 11.692], [-4.43, -1.605, 11.712], [-8.752, -1.437, 11.892], [-4.234, -7.611, 11.93], [-2.305, -3.24, 12.03], [-10.646, -9.572, 12.049], [-6.584, -3.242, 12.071], [-6.474, -9.375, 12.11], [-12.694, -11.936, 14.249], [-10.132, -10.997, 14.259], [-6.615, -4.529, 14.268], [-4.001, -3.736, 14.278], [-3.19, -6.206, 14.289], [-4.93, -1.217, 14.293], [-5.763, -6.981, 14.301], [-7.478, -10.266, 14.318], [-5.004, -9.5, 14.322], [-8.372, -7.784, 14.333], [-7.491, -2.165, 14.338], [-9.224, -5.343, 14.353], [-1.472, -2.962, 14.381], [-10.997, -8.672, 14.377], [-2.33, -0.48, 14.39], [-6.642, -0.462, 15.864], [-7.468, -6.163, 15.884], [-4.896, -5.357, 15.89], [-8.399, -11.858, 15.894], [-10.128, -7.005, 15.898], [-5.726, -2.906, 15.905], [-11.914, -10.299, 15.918], [-9.2, -9.436, 15.93], [-0.585, -1.308, 15.94], [-6.652, -8.606, 15.942], [-3.216, -2.11, 15.938], [-4.072, -7.843, 15.939], [-2.348, -4.598, 15.951], [-8.371, -3.743, 15.952], [-5.755, -11.114, 15.962], [-10.975, -8.65, 17.546], [-10.12, -11.074, 17.547], [-7.487, -2.105, 17.556], [-6.626, -4.546, 17.555], [-9.233, -5.384, 17.56], [-1.47, -2.938, 17.564], [-4.922, -1.279, 17.562], [-8.377, -7.801, 17.562], [-7.504, -10.265, 17.567], [-5.772, -6.988, 17.571], [-2.336, -0.488, 17.574], [-4.056, -3.745, 17.575], [-3.199, -6.204, 17.577], [-4.932, -9.453, 17.585], [-12.686, -11.912, 17.588], [-3.194, -2.116, 19.189], [-0.594, -1.309, 19.184], [-6.636, -0.481, 19.192], [-8.382, -11.893, 19.187], [-4.913, -5.371, 19.197], [-2.322, -4.568, 19.191], [-8.372, -3.745, 19.175], [-5.775, -2.923, 19.193], [-6.652, -8.631, 19.188], [-4.049, -7.827, 19.192], [-10.108, -7.012, 19.18], [-7.505, -6.185, 19.184], [-5.782, -11.09, 19.194], [-11.831, -10.267, 19.193], [-9.244, -9.452, 19.178], [-4.916, -1.294, 20.825], [-2.324, -0.486, 20.813], [-12.696, -11.903, 20.813], [-10.101, -11.079, 20.825], [-6.645, -4.554, 20.815], [-4.05, -3.742, 20.822], [-1.458, -2.934, 20.813], [-7.508, -2.114, 20.814], [-8.379, -7.821, 20.814], [-5.779, -7.003, 20.813], [-3.185, -6.195, 20.819], [-9.238, -5.379, 20.811], [-7.514, -10.264, 20.814], [-4.916, -9.453, 20.814], [-10.964, -8.638, 20.821], [-3.189, -2.11, 22.445], [-0.591, -1.307, 22.438], [-6.648, -0.49, 22.454], [-8.366, -11.892, 22.451], [-4.92, -5.372, 22.445], [-2.319, -4.569, 22.441], [-8.374, -3.746, 22.438], [-5.782, -2.931, 22.454], [-6.643, -8.634, 22.436], [-4.056, -7.826, 22.442], [-10.102, -7.014, 22.45], [-7.502, -6.19, 22.438], [-5.78, -11.083, 22.433], [-11.833, -10.276, 22.442], [-9.234, -9.452, 22.459]]}, "structure_relaxed_in_r2scan": {"lattice_angstrom": [[-8.647, 0.0, 0.0], [-4.324, -12.229, 0.0], [1.275, 3.384, 41.671]], "species": ["Zn", "Zn", "Zn", "Zn", "Zn", "Zn", "Zn", "Zn", "Zn", "Zn", "Zn", "Zn", "Zn", "Zn", "Zn", "Ni", "Ni", "Ni", "Ni", "Ni", "Ni", "Ni", "Ni", "Ni", "Ni", "Ni", "Ni", "Ni", "Ni", "Ni", "Zn", "Zn", "Zn", "Zn", "Zn", "Zn", "Zn", "Zn", "Zn", "Zn", "Zn", "Zn", "Zn", "Zn", "Zn", "Zn", "Zn", "Zn", "Zn", "Te", "Te", "Te", "Te", "Te", "Te", "Te", "Te", "Zn", "Zn", "Zn", "Zn", "Zn", "Zn", "Te", "Zn", "Zn", "Te", "Te", "Te", "Te", "Te", "Te", "Te", "Zn", "Zn", "Zn", "Zn", "Te", "Te", "Te", "Te", "Zn", "Zn", "Zn", "Zn", "Te", "Te", "Te", "Te", "Zn", "Zn", "Zn", "Zn", "Te", "Te", "Te", "Te", "Zn", "Zn", "Zn", "Zn", "Te", "Te", "Te", "Te", "Zn", "Zn", "Zn", "Zn", "Te", "Te", "Te", "Te", "Zn", "Zn", "Zn", "Zn", "Te", "Te", "Te", "Zn", "Zn", "Te", "Zn", "Zn", "Zn", "Zn", "Zn", "Zn", "Te", "Te", "Te", "Te", "Te", "Te", "Te", "Te", "Zn", "Zn", "Zn", "Zn", "Zn", "Zn", "Zn", "Zn", "Zn", "Zn", "Zn", "Zn", "Zn", "Zn", "Zn", "Zn", "Zn", "Zn", "Zn", "Ni", "Ni", "Ni", "Ni", "Ni", "Ni", "Ni", "Ni", "Ni", "Ni", "Ni", "Ni", "Ni", "Ni", "Ni", "Zn", "Zn", "Zn", "Zn", "Zn", "Zn", "Zn", "Zn", "Zn", "Zn", "Zn", "Zn", "Zn", "Zn", "Zn", "Ni", "Ni", "Ni", "Ni", "Ni", "Ni", "Ni", "Ni", "Ni", "Ni", "Ni", "Ni", "Ni", "Ni", "Ni", "Zn", "Zn", "Zn", "Zn", "Zn", "Zn", "Zn", "Zn", "Zn", "Zn", "Zn", "Zn", "Zn", "Zn", "Zn", "Ni", "Ni", "Ni", "Ni", "Ni", "Ni", "Ni", "Ni", "Ni", "Ni", "Ni", "Ni", "Ni", "Ni", "Ni"], "cartesian_positions_angstrom": [[-10.486, -8.78, -17.604], [-2.748, -6.324, -17.609], [-9.658, -3.074, -17.593], [-4.475, -9.582, -17.588], [-1.872, -0.618, -17.603], [-3.587, -3.858, -17.586], [-5.313, -7.138, -17.579], [-12.258, -12.044, -17.587], [-6.189, -4.672, -17.58], [-7.057, -10.378, -17.585], [-7.048, -2.25, -17.578], [-9.611, -11.204, -17.578], [-4.433, -1.411, -17.563], [-8.784, -5.527, -17.566], [-7.933, -7.941, -17.558], [-3.55, -7.974, -15.983], [-6.18, -0.608, -15.968], [-8.811, -1.465, -15.965], [-1.89, -4.728, -15.952], [-5.359, -11.222, -15.959], [-11.359, -10.418, -15.965], [-4.47, -5.485, -15.95], [-7.013, -6.31, -15.937], [-9.725, -7.17, -15.924], [-7.858, -12.003, -15.912], [-6.215, -8.723, -15.908], [-7.939, -3.88, -15.916], [-2.702, -2.226, -15.912], [-5.283, -3.03, -15.91], [-8.764, -9.567, -15.873], [-4.456, -9.582, -14.454], [-12.265, -12.064, -14.399], [-8.804, -5.545, -14.399], [-7.047, -2.215, -14.398], [-9.615, -11.263, -14.354], [-6.189, -4.638, -14.341], [-2.819, -6.38, -14.32], [-5.275, -7.144, -14.312], [-3.569, -3.854, -14.35], [-9.654, -3.093, -14.318], [-7.029, -10.316, -14.295], [-1.805, -0.62, -14.298], [-4.43, -1.406, -14.267], [-7.958, -7.872, -14.248], [-10.513, -8.828, -14.284], [-4.24, -6.312, -12.077], [-4.419, -0.178, -12.049], [-8.453, -6.468, -12.044], [-0.117, -0.126, -12.029], [-2.018, -4.529, -11.922], [-10.902, -10.56, -11.888], [-6.595, -10.769, -11.703], [-6.398, -4.72, -11.689], [-4.345, -1.529, -9.751], [-4.275, -7.644, -9.742], [-8.636, -1.525, -9.772], [-8.651, -7.658, -9.7], [-2.168, -3.026, -9.714], [-6.48, -3.037, -9.661], [-6.462, -9.114, -9.642], [-10.793, -9.17, -9.622], [-4.319, -6.117, -7.577], [-4.305, -0.013, -7.579], [-2.168, -4.575, -7.571], [-8.648, -0.016, -7.582], [-8.656, -6.094, -7.558], [-6.473, -10.71, -7.543], [-6.486, -4.597, -7.538], [-10.801, -10.74, -7.532], [-8.647, -7.643, -5.405], [-4.324, -7.643, -5.405], [-4.324, -1.529, -5.405], [-8.647, -1.529, -5.405], [-6.486, -3.057, -5.405], [-2.162, -3.057, -5.405], [-6.486, -9.172, -5.405], [-10.809, -9.172, -5.405], [-6.486, -4.586, -3.243], [-2.162, -4.586, -3.243], [-6.486, -10.701, -3.243], [-10.809, -10.701, -3.243], [-8.647, -12.229, -3.243], [-4.324, -12.229, -3.243], [-4.324, -6.115, -3.243], [-8.647, -6.115, -3.243], [-4.324, -1.529, -1.081], [-8.647, -1.529, -1.081], [-4.324, -7.643, -1.081], [-8.647, -7.643, -1.081], [-6.486, -9.172, -1.081], [-10.809, -9.172, -1.081], [-2.162, -3.057, -1.081], [-6.486, -3.057, -1.081], [-6.486, -10.701, 1.081], [-10.809, -10.701, 1.081], [-2.162, -4.586, 1.081], [-6.486, -4.586, 1.081], [-4.324, -6.115, 1.081], [-8.647, -6.115, 1.081], [-4.324, -12.229, 1.081], [-8.647, -12.229, 1.081], [-4.324, -7.643, 3.243], [-8.647, -7.643, 3.243], [-8.647, -1.529, 3.243], [-4.324, -1.529, 3.243], [-2.162, -3.057, 3.243], [-6.486, -3.057, 3.243], [-10.809, -9.172, 3.243], [-6.486, -9.172, 3.243], [-2.162, -4.586, 5.405], [-6.486, -4.586, 5.405], [-10.809, -10.701, 5.405], [-6.486, -10.701, 5.405], [-4.324, -12.229, 5.405], [-8.647, -12.229, 5.405], [-8.647, -6.115, 5.405], [-4.324, -6.115, 5.405], [-8.648, -1.564, 7.532], [-8.654, -7.652, 7.535], [-4.318, -1.537, 7.541], [-10.825, -9.146, 7.554], [-2.17, -3.072, 7.582], [-4.338, -7.63, 7.57], [-6.487, -9.173, 7.578], [-6.475, -3.066, 7.578], [-8.646, 0.009, 9.619], [-8.638, -12.162, 9.634], [-8.658, -6.083, 9.651], [-4.343, -6.081, 9.715], [-10.828, -10.71, 9.691], [-2.167, -4.576, 9.772], [-6.454, -10.693, 9.746], [-6.52, -4.582, 9.749], [-8.6, -7.759, 11.68], [-4.464, -1.583, 11.691], [-8.762, -1.381, 11.875], [-4.213, -7.59, 11.915], [-2.312, -3.156, 12.02], [-10.632, -9.53, 12.036], [-6.595, -3.243, 12.053], [-6.445, -9.357, 12.085], [-12.71, -11.959, 14.263], [-10.143, -10.998, 14.24], [-6.614, -4.531, 14.25], [-3.988, -3.745, 14.285], [-3.205, -6.229, 14.306], [-4.9, -1.218, 14.295], [-5.758, -6.986, 14.346], [-7.459, -10.272, 14.292], [-5.009, -9.505, 14.313], [-8.377, -7.77, 14.335], [-7.488, -2.169, 14.338], [-9.23, -5.349, 14.384], [-1.488, -2.975, 14.388], [-10.996, -8.681, 14.395], [-2.323, -0.496, 14.434], [-6.638, -0.468, 15.858], [-7.468, -6.16, 15.898], [-4.896, -5.351, 15.899], [-8.395, -11.85, 15.894], [-10.13, -7.012, 15.906], [-5.725, -2.908, 15.901], [-11.921, -10.309, 15.913], [-9.195, -9.443, 15.924], [-0.576, -1.322, 15.951], [-6.66, -8.617, 15.942], [-3.224, -2.123, 15.951], [-4.078, -7.861, 15.946], [-2.35, -4.61, 15.951], [-8.371, -3.74, 15.956], [-5.746, -11.111, 15.963], [-10.971, -8.665, 17.547], [-10.123, -11.074, 17.539], [-7.475, -2.11, 17.56], [-6.626, -4.542, 17.554], [-9.233, -5.386, 17.568], [-1.478, -2.95, 17.571], [-4.923, -1.278, 17.564], [-8.377, -7.805, 17.564], [-7.5, -10.27, 17.569], [-5.772, -6.992, 17.576], [-2.335, -0.489, 17.578], [-4.056, -3.752, 17.584], [-3.202, -6.209, 17.581], [-4.939, -9.462, 17.596], [-12.681, -11.917, 17.594], [-3.2, -2.116, 19.191], [-0.592, -1.318, 19.172], [-6.63, -0.48, 19.187], [-8.383, -11.895, 19.182], [-4.916, -5.373, 19.196], [-2.321, -4.577, 19.205], [-8.374, -3.742, 19.18], [-5.769, -2.922, 19.205], [-6.661, -8.63, 19.192], [-4.044, -7.833, 19.186], [-10.114, -7.018, 19.168], [-7.497, -6.186, 19.178], [-5.78, -11.099, 19.203], [-11.833, -10.268, 19.201], [-9.237, -9.457, 19.185], [-4.917, -1.29, 20.841], [-2.324, -0.494, 20.825], [-12.698, -11.916, 20.821], [-10.1, -11.087, 20.836], [-6.647, -4.558, 20.823], [-4.044, -3.747, 20.836], [-1.46, -2.935, 20.823], [-7.504, -2.112, 20.825], [-8.382, -7.816, 20.826], [-5.773, -7.007, 20.822], [-3.19, -6.204, 20.832], [-9.235, -5.392, 20.818], [-7.512, -10.269, 20.825], [-4.916, -9.456, 20.822], [-10.958, -8.64, 20.832], [-3.193, -2.11, 22.468], [-0.59, -1.31, 22.469], [-6.651, -0.494, 22.486], [-8.363, -11.89, 22.477], [-4.925, -5.373, 22.468], [-2.312, -4.579, 22.455], [-8.377, -3.749, 22.449], [-5.776, -2.937, 22.473], [-6.641, -8.635, 22.45], [-4.052, -7.83, 22.466], [-10.106, -7.017, 22.488], [-7.492, -6.192, 22.461], [-5.779, -11.09, 22.453], [-11.833, -10.284, 22.446], [-9.231, -9.454, 22.478]]}}, {"contact_face": "(100)", "contact_strains_percent": [0.7, -6.1], "area_angstrom2": 105.8, "formula": "Ni52Te48Zn113", "electron_barrier_eV": 1.1, "hole_barrier_eV": 0.86, "interface_energy_J_per_m2": 1.17, "k_mesh": [4, 2, 1], "largest_force_eV_per_angstrom": 0.044, "relaxation_settled": true, "thickest_mixed_layer_angstrom": 0.0, "contact_atoms": 117, "contact_atoms_over_3.6_angstrom_from_the_semiconductors": 92, "structure_from_the_learned_potential": {"lattice_angstrom": [[0.0, 6.115, 0.0], [-17.295, 0.0, 0.0], [-6.172, -2.194, 39.933]], "species": ["Zn", "Zn", "Zn", "Zn", "Zn", "Zn", "Zn", "Zn", "Zn", "Zn", "Zn", "Zn", "Zn", "Ni", "Ni", "Ni", "Ni", "Ni", "Ni", "Ni", "Ni", "Ni", "Ni", "Ni", "Ni", "Ni", "Zn", "Zn", "Zn", "Zn", "Zn", "Zn", "Zn", "Zn", "Zn", "Zn", "Zn", "Zn", "Zn", "Zn", "Zn", "Zn", "Zn", "Te", "Te", "Te", "Te", "Te", "Te", "Te", "Te", "Zn", "Zn", "Zn", "Zn", "Zn", "Zn", "Zn", "Zn", "Te", "Te", "Te", "Te", "Te", "Te", "Te", "Te", "Zn", "Zn", "Zn", "Zn", "Te", "Te", "Te", "Te", "Zn", "Zn", "Zn", "Zn", "Te", "Te", "Te", "Te", "Zn", "Zn", "Zn", "Zn", "Te", "Te", "Te", "Te", "Zn", "Zn", "Zn", "Zn", "Te", "Te", "Te", "Te", "Zn", "Zn", "Zn", "Zn", "Te", "Te", "Te", "Te", "Zn", "Zn", "Zn", "Zn", "Te", "Te", "Te", "Te", "Zn", "Zn", "Zn", "Zn", "Zn", "Zn", "Zn", "Zn", "Te", "Te", "Te", "Te", "Te", "Te", "Te", "Te", "Zn", "Zn", "Zn", "Zn", "Zn", "Zn", "Zn", "Zn", "Zn", "Zn", "Zn", "Zn", "Zn", "Zn", "Zn", "Zn", "Zn", "Ni", "Ni", "Ni", "Ni", "Ni", "Ni", "Ni", "Ni", "Ni", "Ni", "Ni", "Ni", "Ni", "Zn", "Zn", "Zn", "Zn", "Zn", "Zn", "Zn", "Zn", "Zn", "Zn", "Zn", "Zn", "Zn", "Ni", "Ni", "Ni", "Ni", "Ni", "Ni", "Ni", "Ni", "Ni", "Ni", "Ni", "Ni", "Ni", "Zn", "Zn", "Zn", "Zn", "Zn", "Zn", "Zn", "Zn", "Zn", "Zn", "Zn", "Zn", "Zn", "Ni", "Ni", "Ni", "Ni", "Ni", "Ni", "Ni", "Ni", "Ni", "Ni", "Ni", "Ni", "Ni"], "cartesian_positions_angstrom": [[-9.39, 1.957, -17.162], [-12.033, 0.606, -17.176], [-10.675, 4.327, -17.158], [-13.347, 3.001, -17.177], [-14.627, 5.364, -17.184], [-15.957, 1.626, -17.178], [-2.65, 2.492, -17.15], [-6.696, 3.32, -17.129], [-8.075, 5.69, -17.121], [-4.052, 4.813, -17.125], [0.004, 3.995, -17.155], [-5.385, 0.997, -17.098], [-1.286, 0.184, -17.134], [-10.079, 0.104, -15.76], [-13.998, 1.123, -15.767], [-11.382, 2.458, -15.75], [-3.3, 0.614, -15.765], [-7.423, 1.447, -15.724], [-2.044, 4.396, -15.756], [-15.322, 3.537, -15.736], [-0.619, 2.119, -15.737], [-6.116, 5.182, -15.714], [-8.678, 3.747, -15.697], [-4.668, 2.903, -15.721], [-12.637, 4.846, -15.711], [-16.525, 5.899, -15.693], [-10.643, 4.328, -14.363], [-13.358, 2.976, -14.353], [-12.036, 0.609, -14.293], [-5.322, 0.966, -14.351], [-8.097, 5.644, -14.315], [-1.319, 0.167, -14.35], [-4.06, 4.823, -14.319], [-15.969, 1.714, -14.282], [-0.036, 4.036, -14.29], [-14.576, 5.372, -14.262], [-9.412, 1.911, -14.247], [-2.647, 2.549, -14.283], [-6.672, 3.305, -14.218], [-17.316, 5.874, -12.138], [-13.024, 5.938, -12.027], [-4.35, 6.066, -12.054], [-8.617, 0.049, -11.893], [-10.832, 1.537, -11.803], [-6.488, 1.688, -11.826], [-2.171, 1.502, -11.827], [-15.181, 1.409, -11.747], [-17.311, 4.577, -9.784], [-4.317, 4.63, -9.79], [-12.984, 4.566, -9.75], [-8.644, 4.6, -9.744], [-2.165, 3.079, -9.676], [-15.168, 3.064, -9.656], [-10.816, 3.094, -9.644], [-6.448, 3.131, -9.615], [-0.009, 6.095, -7.583], [-12.979, 6.107, -7.568], [-4.315, 6.106, -7.572], [-8.647, 6.111, -7.559], [-2.162, 1.522, -7.558], [-10.814, 1.513, -7.55], [-6.482, 1.516, -7.551], [-15.141, 1.509, -7.545], [-12.971, 4.586, -5.405], [-8.647, 4.586, -5.405], [-4.324, 4.586, -5.405], [0.0, 4.586, -5.405], [-10.809, 3.057, -5.405], [-6.486, 3.057, -5.405], [-2.162, 3.057, -5.405], [-15.133, 3.057, -5.405], [-10.809, 1.529, -3.243], [-6.486, 1.529, -3.243], [-2.162, 1.529, -3.243], [-15.133, 1.529, -3.243], [-8.647, 0.0, -3.243], [-4.324, 0.0, -3.243], [0.0, 0.0, -3.243], [-12.971, 0.0, -3.243], [-8.647, 4.586, -1.081], [-4.324, 4.586, -1.081], [0.0, 4.586, -1.081], [-12.971, 4.586, -1.081], [-6.486, 3.057, -1.081], [-2.162, 3.057, -1.081], [-15.133, 3.057, -1.081], [-10.809, 3.057, -1.081], [-6.486, 1.529, 1.081], [-2.162, 1.529, 1.081], [-15.133, 1.529, 1.081], [-10.809, 1.529, 1.081], [-4.324, 0.0, 1.081], [0.0, 0.0, 1.081], [-12.971, 0.0, 1.081], [-8.647, 0.0, 1.081], [-4.324, 4.586, 3.243], [0.0, 4.586, 3.243], [-12.971, 4.586, 3.243], [-8.647, 4.586, 3.243], [-2.162, 3.057, 3.243], [-15.133, 3.057, 3.243], [-10.809, 3.057, 3.243], [-6.486, 3.057, 3.243], [-2.162, 1.529, 5.405], [-15.133, 1.529, 5.405], [-10.809, 1.529, 5.405], [-6.486, 1.529, 5.405], [0.0, 0.0, 5.405], [-12.971, 0.0, 5.405], [-8.647, 0.0, 5.405], [-4.324, 0.0, 5.405], [-8.646, 4.573, 7.551], [-0.009, 4.565, 7.54], [-12.973, 4.568, 7.547], [-4.324, 4.581, 7.556], [-10.808, 3.048, 7.564], [-6.479, 3.05, 7.574], [-15.138, 3.051, 7.566], [-2.173, 3.037, 7.587], [-8.62, 0.066, 9.622], [-0.034, 6.129, 9.642], [-12.975, 0.027, 9.644], [-4.335, 0.026, 9.67], [-10.812, 1.539, 9.752], [-15.142, 1.504, 9.737], [-6.491, 1.566, 9.785], [-2.178, 1.519, 9.79], [-0.018, 4.462, 11.718], [-4.345, 4.535, 11.801], [-8.66, 4.728, 11.829], [-12.997, 4.59, 11.815], [-10.783, 3.09, 11.915], [-6.525, 2.983, 12.063], [-15.171, 2.859, 12.02], [-2.158, 2.852, 12.131], [-8.873, 0.194, 14.234], [-4.872, 5.548, 14.255], [-11.572, 4.891, 14.271], [-16.723, 2.223, 14.224], [-6.281, 1.711, 14.303], [-2.244, 0.886, 14.251], [-0.855, 4.69, 14.241], [-3.544, 3.147, 14.303], [-7.53, 3.972, 14.348], [-15.511, 5.932, 14.333], [-10.282, 2.52, 14.329], [-14.181, 3.567, 14.298], [-12.804, 1.182, 14.378], [-1.418, 2.747, 15.603], [-14.803, 1.681, 15.708], [-6.873, 5.914, 15.72], [-10.852, 0.622, 15.735], [-8.308, 2.075, 15.734], [-2.826, 5.099, 15.683], [-4.255, 1.277, 15.715], [-0.203, 0.388, 15.685], [-9.597, 4.442, 15.754], [-5.504, 3.618, 15.74], [-13.539, 5.417, 15.768], [-16.168, 4.078, 15.736], [-12.24, 3.076, 15.788], [-3.479, 3.178, 17.071], [-7.567, 4.014, 17.121], [-2.191, 0.861, 17.078], [-6.246, 1.717, 17.118], [-8.877, 0.215, 17.169], [-10.245, 2.567, 17.172], [-16.812, 2.197, 17.126], [-4.851, 5.502, 17.114], [-0.857, 4.583, 17.096], [-15.523, 5.94, 17.148], [-12.842, 1.17, 17.182], [-14.208, 3.549, 17.175], [-11.552, 4.928, 17.204], [-2.84, 5.061, 18.506], [-4.195, 1.3, 18.494], [-6.864, 5.93, 18.541], [-5.524, 3.613, 18.515], [-8.23, 2.15, 18.573], [-10.862, 0.693, 18.609], [-13.547, 5.413, 18.605], [-9.548, 4.465, 18.607], [-12.219, 3.049, 18.612], [-14.843, 1.662, 18.575], [-0.222, 0.318, 18.535], [-16.19, 4.054, 18.564], [-1.511, 2.693, 18.519], [-0.884, 4.548, 19.933], [-2.216, 0.817, 19.914], [-4.847, 5.522, 19.905], [-3.516, 3.171, 19.905], [-6.198, 1.742, 19.929], [-8.85, 0.27, 19.992], [-11.54, 4.93, 20.014], [-7.518, 4.063, 19.963], [-10.214, 2.594, 20.016], [-12.859, 1.161, 20.005], [-15.542, 5.908, 19.972], [-14.216, 3.527, 19.987], [-16.84, 2.162, 19.948], [-2.865, 5.049, 21.315], [-4.195, 1.3, 21.321], [-6.818, 5.982, 21.35], [-5.49, 3.646, 21.323], [-8.181, 2.198, 21.386], [-10.86, 0.693, 21.412], [-13.558, 5.382, 21.384], [-9.519, 4.498, 21.399], [-12.236, 3.044, 21.407], [-14.862, 1.638, 21.381], [-0.247, 0.292, 21.34], [-16.215, 4.018, 21.358], [-1.53, 2.664, 21.335]]}, "structure_relaxed_in_r2scan": {"lattice_angstrom": [[0.0, 6.115, 0.0], [-17.295, 0.0, 0.0], [-6.183, -2.181, 39.954]], "species": ["Zn", "Zn", "Zn", "Zn", "Zn", "Zn", "Zn", "Zn", "Zn", "Zn", "Zn", "Zn", "Zn", "Ni", "Ni", "Ni", "Ni", "Ni", "Ni", "Ni", "Ni", "Ni", "Ni", "Ni", "Ni", "Ni", "Zn", "Zn", "Zn", "Zn", "Zn", "Zn", "Zn", "Zn", "Zn", "Zn", "Zn", "Zn", "Zn", "Zn", "Zn", "Zn", "Zn", "Te", "Te", "Te", "Te", "Te", "Te", "Te", "Te", "Zn", "Zn", "Zn", "Zn", "Zn", "Zn", "Zn", "Zn", "Te", "Te", "Te", "Te", "Te", "Te", "Te", "Te", "Zn", "Zn", "Zn", "Zn", "Te", "Te", "Te", "Te", "Zn", "Zn", "Zn", "Zn", "Te", "Te", "Te", "Te", "Zn", "Zn", "Zn", "Zn", "Te", "Te", "Te", "Te", "Zn", "Zn", "Zn", "Zn", "Te", "Te", "Te", "Te", "Zn", "Zn", "Zn", "Zn", "Te", "Te", "Te", "Te", "Zn", "Zn", "Zn", "Zn", "Te", "Te", "Te", "Te", "Zn", "Zn", "Zn", "Zn", "Zn", "Zn", "Zn", "Zn", "Te", "Te", "Te", "Te", "Te", "Te", "Te", "Te", "Zn", "Zn", "Zn", "Zn", "Zn", "Zn", "Zn", "Zn", "Zn", "Zn", "Zn", "Zn", "Zn", "Zn", "Zn", "Zn", "Zn", "Ni", "Ni", "Ni", "Ni", "Ni", "Ni", "Ni", "Ni", "Ni", "Ni", "Ni", "Ni", "Ni", "Zn", "Zn", "Zn", "Zn", "Zn", "Zn", "Zn", "Zn", "Zn", "Zn", "Zn", "Zn", "Zn", "Ni", "Ni", "Ni", "Ni", "Ni", "Ni", "Ni", "Ni", "Ni", "Ni", "Ni", "Ni", "Ni", "Zn", "Zn", "Zn", "Zn", "Zn", "Zn", "Zn", "Zn", "Zn", "Zn", "Zn", "Zn", "Zn", "Ni", "Ni", "Ni", "Ni", "Ni", "Ni", "Ni", "Ni", "Ni", "Ni", "Ni", "Ni", "Ni"], "cartesian_positions_angstrom": [[-9.385, 1.945, -17.162], [-12.033, 0.592, -17.18], [-10.653, 4.311, -17.167], [-13.344, 2.996, -17.188], [-14.597, 5.352, -17.197], [-15.952, 1.622, -17.188], [-2.626, 2.49, -17.147], [-6.666, 3.313, -17.127], [-8.075, 5.682, -17.131], [-4.049, 4.8, -17.12], [0.001, 3.99, -17.153], [-5.368, 0.985, -17.094], [-1.263, 0.18, -17.129], [-10.087, 0.099, -15.76], [-13.997, 1.118, -15.772], [-11.387, 2.446, -15.744], [-3.279, 0.607, -15.77], [-7.418, 1.426, -15.726], [-2.043, 4.395, -15.742], [-15.322, 3.539, -15.742], [-0.594, 2.124, -15.725], [-6.124, 5.179, -15.706], [-8.657, 3.738, -15.708], [-4.645, 2.889, -15.716], [-12.595, 4.814, -15.709], [-16.48, 5.892, -15.712], [-10.606, 4.322, -14.354], [-13.369, 2.969, -14.358], [-12.045, 0.578, -14.286], [-5.315, 0.948, -14.358], [-8.095, 5.624, -14.286], [-1.279, 0.171, -14.365], [-4.059, 4.816, -14.288], [-15.948, 1.714, -14.284], [-0.022, 4.066, -14.25], [-14.529, 5.356, -14.265], [-9.405, 1.908, -14.267], [-2.631, 2.53, -14.281], [-6.663, 3.276, -14.232], [-17.341, 5.795, -12.156], [-13.105, 5.932, -12.052], [-4.36, 6.077, -12.066], [-8.63, 0.035, -11.908], [-10.845, 1.555, -11.834], [-6.511, 1.721, -11.84], [-2.189, 1.511, -11.82], [-15.242, 1.43, -11.732], [-17.335, 4.588, -9.756], [-4.329, 4.645, -9.784], [-13.004, 4.578, -9.763], [-8.652, 4.607, -9.744], [-2.188, 3.084, -9.685], [-15.194, 3.08, -9.66], [-10.83, 3.109, -9.665], [-6.456, 3.139, -9.617], [-0.014, 6.111, -7.586], [-12.982, 6.109, -7.586], [-4.318, 6.113, -7.58], [-8.656, 6.119, -7.57], [-2.171, 1.532, -7.552], [-10.819, 1.526, -7.557], [-6.487, 1.523, -7.546], [-15.142, 1.517, -7.541], [-12.971, 4.586, -5.405], [-8.647, 4.586, -5.405], [-4.324, 4.586, -5.405], [0.0, 4.586, -5.405], [-10.809, 3.057, -5.405], [-6.486, 3.057, -5.405], [-2.162, 3.057, -5.405], [-15.133, 3.057, -5.405], [-10.809, 1.529, -3.243], [-6.486, 1.529, -3.243], [-2.162, 1.529, -3.243], [-15.133, 1.529, -3.243], [-8.647, 0.0, -3.243], [-4.324, 0.0, -3.243], [0.0, 0.0, -3.243], [-12.971, 0.0, -3.243], [-8.647, 4.586, -1.081], [-4.324, 4.586, -1.081], [0.0, 4.586, -1.081], [-12.971, 4.586, -1.081], [-6.486, 3.057, -1.081], [-2.162, 3.057, -1.081], [-15.133, 3.057, -1.081], [-10.809, 3.057, -1.081], [-6.486, 1.529, 1.081], [-2.162, 1.529, 1.081], [-15.133, 1.529, 1.081], [-10.809, 1.529, 1.081], [-4.324, 0.0, 1.081], [0.0, 0.0, 1.081], [-12.971, 0.0, 1.081], [-8.647, 0.0, 1.081], [-4.324, 4.586, 3.243], [0.0, 4.586, 3.243], [-12.971, 4.586, 3.243], [-8.647, 4.586, 3.243], [-2.162, 3.057, 3.243], [-15.133, 3.057, 3.243], [-10.809, 3.057, 3.243], [-6.486, 3.057, 3.243], [-2.162, 1.529, 5.405], [-15.133, 1.529, 5.405], [-10.809, 1.529, 5.405], [-6.486, 1.529, 5.405], [0.0, 0.0, 5.405], [-12.971, 0.0, 5.405], [-8.647, 0.0, 5.405], [-4.324, 0.0, 5.405], [-8.652, 4.573, 7.544], [-0.01, 4.567, 7.532], [-12.979, 4.576, 7.553], [-4.334, 4.583, 7.548], [-10.818, 3.054, 7.572], [-6.484, 3.051, 7.581], [-15.141, 3.05, 7.582], [-2.178, 3.048, 7.588], [-8.626, 0.065, 9.622], [-0.059, 6.139, 9.639], [-12.986, 0.034, 9.667], [-4.354, 0.02, 9.678], [-10.817, 1.539, 9.741], [-15.159, 1.508, 9.747], [-6.499, 1.57, 9.776], [-2.203, 1.522, 9.762], [-0.082, 4.481, 11.701], [-4.364, 4.536, 11.799], [-8.692, 4.753, 11.844], [-13.006, 4.607, 11.848], [-10.807, 3.04, 11.937], [-6.544, 2.991, 12.062], [-15.251, 2.853, 12.037], [-2.184, 2.756, 12.151], [-8.871, 0.171, 14.235], [-4.861, 5.535, 14.247], [-11.564, 4.898, 14.289], [-16.66, 2.214, 14.226], [-6.277, 1.704, 14.265], [-2.229, 0.919, 14.213], [-0.835, 4.7, 14.238], [-3.501, 3.156, 14.322], [-7.54, 3.949, 14.356], [-15.512, 5.94, 14.336], [-10.274, 2.5, 14.292], [-14.193, 3.547, 14.288], [-12.754, 1.188, 14.348], [-1.366, 2.749, 15.608], [-14.742, 1.661, 15.708], [-6.864, 5.901, 15.712], [-10.834, 0.62, 15.748], [-8.321, 2.069, 15.725], [-2.806, 5.11, 15.668], [-4.261, 1.278, 15.7], [-0.199, 0.397, 15.69], [-9.599, 4.426, 15.749], [-5.496, 3.613, 15.731], [-13.539, 5.42, 15.754], [-16.164, 4.09, 15.734], [-12.244, 3.078, 15.777], [-3.466, 3.18, 17.058], [-7.563, 4.005, 17.116], [-2.196, 0.864, 17.068], [-6.25, 1.711, 17.108], [-8.86, 0.21, 17.168], [-10.245, 2.569, 17.178], [-16.779, 2.198, 17.128], [-4.843, 5.504, 17.102], [-0.857, 4.586, 17.097], [-15.517, 5.946, 17.156], [-12.818, 1.167, 17.188], [-14.204, 3.55, 17.176], [-11.55, 4.924, 17.205], [-2.843, 5.063, 18.495], [-4.196, 1.303, 18.486], [-6.856, 5.926, 18.535], [-5.519, 3.609, 18.497], [-8.228, 2.149, 18.571], [-10.844, 0.692, 18.607], [-13.538, 5.417, 18.605], [-9.542, 4.47, 18.604], [-12.22, 3.056, 18.617], [-14.82, 1.662, 18.582], [-0.223, 0.322, 18.532], [-16.192, 4.064, 18.56], [-1.504, 2.687, 18.506], [-0.893, 4.547, 19.934], [-2.218, 0.818, 19.916], [-4.848, 5.519, 19.906], [-3.512, 3.173, 19.907], [-6.198, 1.743, 19.93], [-8.842, 0.273, 20.004], [-11.531, 4.931, 20.028], [-7.514, 4.063, 19.97], [-10.209, 2.598, 20.025], [-12.842, 1.165, 20.016], [-15.536, 5.909, 19.982], [-14.217, 3.533, 20.0], [-16.828, 2.163, 19.951], [-2.871, 5.054, 21.33], [-4.203, 1.304, 21.335], [-6.818, 5.987, 21.364], [-5.488, 3.642, 21.342], [-8.183, 2.209, 21.408], [-10.846, 0.696, 21.43], [-13.554, 5.392, 21.411], [-9.514, 4.502, 21.43], [-12.237, 3.053, 21.431], [-14.844, 1.633, 21.404], [-0.25, 0.291, 21.356], [-16.227, 4.025, 21.373], [-1.518, 2.659, 21.344]]}}, {"contact_face": "(100)", "contact_strains_percent": [-3.5, -4.4], "area_angstrom2": 79.3, "formula": "Ni40Te36Zn86", "electron_barrier_eV": 1.39, "hole_barrier_eV": 0.57, "interface_energy_J_per_m2": 1.06, "k_mesh": [4, 2, 1], "largest_force_eV_per_angstrom": 0.031, "relaxation_settled": true, "thickest_mixed_layer_angstrom": 0.0, "contact_atoms": 90, "contact_atoms_over_3.6_angstrom_from_the_semiconductors": 70, "structure_from_the_learned_potential": {"lattice_angstrom": [[0.0, 6.115, 0.0], [-12.971, 0.0, 0.0], [-2.104, -0.015, 40.057]], "species": ["Zn", "Zn", "Zn", "Zn", "Zn", "Zn", "Zn", "Zn", "Zn", "Zn", "Ni", "Ni", "Ni", "Ni", "Ni", "Ni", "Ni", "Ni", "Ni", "Ni", "Zn", "Zn", "Zn", "Zn", "Zn", "Zn", "Zn", "Zn", "Zn", "Zn", "Zn", "Zn", "Zn", "Te", "Te", "Te", "Te", "Te", "Te", "Zn", "Zn", "Zn", "Zn", "Zn", "Zn", "Te", "Te", "Te", "Te", "Te", "Te", "Zn", "Zn", "Zn", "Te", "Te", "Te", "Zn", "Zn", "Zn", "Te", "Te", "Te", "Zn", "Zn", "Zn", "Te", "Te", "Te", "Zn", "Zn", "Zn", "Te", "Te", "Te", "Zn", "Zn", "Zn", "Te", "Te", "Te", "Zn", "Zn", "Zn", "Te", "Te", "Zn", "Te", "Zn", "Zn", "Zn", "Zn", "Zn", "Te", "Te", "Te", "Te", "Te", "Te", "Zn", "Zn", "Zn", "Zn", "Zn", "Zn", "Zn", "Zn", "Zn", "Zn", "Zn", "Zn", "Zn", "Ni", "Ni", "Ni", "Ni", "Ni", "Ni", "Ni", "Ni", "Ni", "Ni", "Zn", "Zn", "Zn", "Zn", "Zn", "Zn", "Zn", "Zn", "Zn", "Zn", "Ni", "Ni", "Ni", "Ni", "Ni", "Ni", "Ni", "Ni", "Ni", "Ni", "Zn", "Zn", "Zn", "Zn", "Zn", "Zn", "Zn", "Zn", "Zn", "Zn", "Ni", "Ni", "Ni", "Ni", "Ni", "Ni", "Ni", "Ni", "Ni", "Ni"], "cartesian_positions_angstrom": [[-6.009, 2.059, -17.201], [-11.177, 2.059, -17.201], [-0.822, 2.062, -17.199], [-3.389, 2.06, -17.2], [-8.594, 5.146, -17.174], [-0.792, 5.147, -17.173], [-3.421, 5.148, -17.173], [-8.591, 2.07, -17.182], [-5.982, 5.15, -17.168], [-11.199, 5.15, -17.166], [-2.108, 3.636, -15.776], [-2.106, 0.523, -15.763], [-4.701, 3.546, -15.777], [-12.48, 3.55, -15.775], [-7.283, 3.627, -15.763], [-7.281, 0.537, -15.747], [-9.902, 3.618, -15.762], [-9.9, 0.544, -15.742], [-12.484, 0.6, -15.724], [-4.698, 0.604, -15.721], [-8.587, 2.092, -14.363], [-3.423, 5.081, -14.312], [-0.79, 5.074, -14.313], [-0.834, 2.116, -14.299], [-8.595, 5.086, -14.298], [-3.384, 2.123, -14.294], [-11.181, 2.158, -14.27], [-6.007, 2.156, -14.272], [-5.96, 5.119, -14.282], [-11.219, 5.127, -14.277], [-4.406, 5.926, -12.125], [-12.894, 5.925, -12.106], [-8.656, 6.024, -11.95], [-2.162, 1.495, -11.861], [-6.492, 1.495, -11.738], [-10.816, 1.487, -11.728], [-4.306, 4.606, -9.77], [-0.016, 4.598, -9.761], [-8.643, 4.575, -9.72], [-2.163, 3.074, -9.718], [-6.454, 3.108, -9.643], [-10.83, 3.107, -9.637], [-4.311, 6.107, -7.575], [-0.012, 6.108, -7.573], [-8.645, 6.116, -7.561], [-2.162, 1.532, -7.573], [-6.477, 1.518, -7.55], [-10.816, 1.516, -7.546], [0.0, 4.586, -5.405], [-8.647, 4.586, -5.405], [-4.324, 4.586, -5.405], [-10.809, 3.057, -5.405], [-6.486, 3.057, -5.405], [-2.162, 3.057, -5.405], [-10.809, 1.529, -3.243], [-6.486, 1.529, -3.243], [-2.162, 1.529, -3.243], [-8.647, 0.0, -3.243], [-4.324, 0.0, -3.243], [0.0, 0.0, -3.243], [-8.647, 4.586, -1.081], [-4.324, 4.586, -1.081], [0.0, 4.586, -1.081], [-6.486, 3.057, -1.081], [-2.162, 3.057, -1.081], [-10.809, 3.057, -1.081], [-6.486, 1.529, 1.081], [-2.162, 1.529, 1.081], [-10.809, 1.529, 1.081], [-4.324, 0.0, 1.081], [0.0, 0.0, 1.081], [-8.647, 0.0, 1.081], [-4.324, 4.586, 3.243], [0.0, 4.586, 3.243], [-8.647, 4.586, 3.243], [-2.162, 3.057, 3.243], [-10.809, 3.057, 3.243], [-6.486, 3.057, 3.243], [-2.162, 1.529, 5.405], [-10.809, 1.529, 5.405], [-6.486, 1.529, 5.405], [0.0, 0.0, 5.405], [-8.647, 0.0, 5.405], [-4.324, 0.0, 5.405], [-0.003, 4.571, 7.54], [-8.634, 4.574, 7.546], [-10.802, 3.059, 7.563], [-4.324, 4.588, 7.571], [-2.172, 3.051, 7.574], [-6.47, 3.044, 7.58], [-0.015, 0.049, 9.628], [-8.613, 0.041, 9.647], [-4.32, 0.009, 9.723], [-10.8, 1.511, 9.714], [-2.174, 1.533, 9.756], [-6.463, 1.538, 9.773], [-12.958, 4.539, 11.717], [-8.649, 4.539, 11.742], [-4.306, 4.529, 11.856], [-10.815, 2.947, 11.951], [-2.054, 2.861, 12.098], [-6.558, 2.858, 12.133], [-0.351, 2.063, 14.261], [-0.318, 5.208, 14.26], [-8.113, 5.204, 14.267], [-8.068, 2.047, 14.272], [-5.492, 5.175, 14.282], [-10.703, 2.013, 14.291], [-2.941, 5.163, 14.289], [-5.53, 2.013, 14.303], [-2.897, 2.003, 14.304], [-10.691, 5.14, 14.341], [-6.805, 3.65, 15.708], [-1.619, 3.644, 15.713], [-12.005, 3.595, 15.728], [-9.389, 3.582, 15.738], [-12.008, 0.544, 15.755], [-9.39, 0.559, 15.758], [-1.614, 0.484, 15.766], [-4.214, 0.565, 15.77], [-4.213, 3.57, 15.753], [-6.808, 0.476, 15.77], [-0.332, 2.082, 17.153], [-8.088, 2.081, 17.158], [-5.527, 2.079, 17.163], [-2.898, 2.077, 17.163], [-10.696, 5.112, 17.172], [-10.701, 2.077, 17.165], [-2.926, 5.106, 17.188], [-5.496, 5.102, 17.191], [-8.115, 5.101, 17.19], [-0.312, 5.101, 17.191], [-11.991, 3.581, 18.617], [-11.994, 0.543, 18.593], [-1.617, 3.584, 18.621], [-1.615, 0.538, 18.594], [-4.21, 3.573, 18.624], [-4.211, 0.547, 18.599], [-6.806, 3.585, 18.623], [-6.807, 0.536, 18.595], [-9.403, 3.579, 18.618], [-9.4, 0.544, 18.594], [-10.697, 5.12, 20.013], [-10.697, 2.061, 20.034], [-0.318, 5.12, 20.02], [-0.317, 2.061, 20.027], [-2.911, 5.118, 20.015], [-2.912, 2.06, 20.032], [-5.509, 5.118, 20.016], [-5.509, 2.06, 20.031], [-8.104, 5.119, 20.02], [-8.104, 2.061, 20.028], [-11.993, 3.6, 21.453], [-11.99, 0.522, 21.432], [-1.614, 3.594, 21.452], [-1.616, 0.526, 21.428], [-4.21, 3.604, 21.447], [-4.21, 0.514, 21.424], [-6.806, 3.593, 21.452], [-6.805, 0.527, 21.426], [-9.399, 3.601, 21.452], [-9.402, 0.52, 21.432]]}, "structure_relaxed_in_r2scan": {"lattice_angstrom": [[0.0, 6.115, 0.0], [-12.971, 0.0, 0.0], [-2.105, -0.021, 40.11]], "species": ["Zn", "Zn", "Zn", "Zn", "Zn", "Zn", "Zn", "Zn", "Zn", "Zn", "Ni", "Ni", "Ni", "Ni", "Ni", "Ni", "Ni", "Ni", "Ni", "Ni", "Zn", "Zn", "Zn", "Zn", "Zn", "Zn", "Zn", "Zn", "Zn", "Zn", "Zn", "Zn", "Zn", "Te", "Te", "Te", "Te", "Te", "Te", "Zn", "Zn", "Zn", "Zn", "Zn", "Zn", "Te", "Te", "Te", "Te", "Te", "Te", "Zn", "Zn", "Zn", "Te", "Te", "Te", "Zn", "Zn", "Zn", "Te", "Te", "Te", "Zn", "Zn", "Zn", "Te", "Te", "Te", "Zn", "Zn", "Zn", "Te", "Te", "Te", "Zn", "Zn", "Zn", "Te", "Te", "Te", "Zn", "Zn", "Zn", "Te", "Te", "Zn", "Te", "Zn", "Zn", "Zn", "Zn", "Zn", "Te", "Te", "Te", "Te", "Te", "Te", "Zn", "Zn", "Zn", "Zn", "Zn", "Zn", "Zn", "Zn", "Zn", "Zn", "Zn", "Zn", "Zn", "Ni", "Ni", "Ni", "Ni", "Ni", "Ni", "Ni", "Ni", "Ni", "Ni", "Zn", "Zn", "Zn", "Zn", "Zn", "Zn", "Zn", "Zn", "Zn", "Zn", "Ni", "Ni", "Ni", "Ni", "Ni", "Ni", "Ni", "Ni", "Ni", "Ni", "Zn", "Zn", "Zn", "Zn", "Zn", "Zn", "Zn", "Zn", "Zn", "Zn", "Ni", "Ni", "Ni", "Ni", "Ni", "Ni", "Ni", "Ni", "Ni", "Ni"], "cartesian_positions_angstrom": [[-6.014, 2.074, -17.228], [-11.176, 2.073, -17.228], [-0.824, 2.077, -17.216], [-3.39, 2.077, -17.22], [-8.597, 5.149, -17.183], [-0.789, 5.15, -17.181], [-3.427, 5.15, -17.182], [-8.594, 2.084, -17.194], [-5.982, 5.151, -17.174], [-11.203, 5.152, -17.168], [-2.11, 3.644, -15.775], [-2.11, 0.53, -15.78], [-4.707, 3.546, -15.772], [-12.479, 3.548, -15.768], [-7.277, 3.634, -15.762], [-7.278, 0.546, -15.758], [-9.912, 3.625, -15.758], [-9.91, 0.554, -15.751], [-12.48, 0.621, -15.746], [-4.707, 0.624, -15.753], [-8.589, 2.096, -14.394], [-3.436, 5.102, -14.295], [-0.784, 5.097, -14.294], [-0.84, 2.11, -14.309], [-8.597, 5.087, -14.261], [-3.382, 2.114, -14.306], [-11.174, 2.148, -14.257], [-6.016, 2.146, -14.267], [-5.954, 5.136, -14.26], [-11.231, 5.138, -14.253], [-4.432, 5.88, -12.102], [-12.843, 5.88, -12.089], [-8.657, 5.992, -11.957], [-2.152, 1.468, -11.879], [-6.49, 1.5, -11.742], [-10.803, 1.504, -11.724], [-4.302, 4.59, -9.753], [-0.019, 4.588, -9.745], [-8.644, 4.573, -9.711], [-2.162, 3.054, -9.734], [-6.46, 3.103, -9.642], [-10.829, 3.108, -9.629], [-4.311, 6.108, -7.577], [-0.014, 6.11, -7.575], [-8.645, 6.118, -7.566], [-2.163, 1.53, -7.569], [-6.478, 1.514, -7.541], [-10.815, 1.512, -7.536], [0.0, 4.586, -5.405], [-8.647, 4.586, -5.405], [-4.324, 4.586, -5.405], [-10.809, 3.057, -5.405], [-6.486, 3.057, -5.405], [-2.162, 3.057, -5.405], [-10.809, 1.529, -3.243], [-6.486, 1.529, -3.243], [-2.162, 1.529, -3.243], [-8.647, 0.0, -3.243], [-4.324, 0.0, -3.243], [0.0, 0.0, -3.243], [-8.647, 4.586, -1.081], [-4.324, 4.586, -1.081], [0.0, 4.586, -1.081], [-6.486, 3.057, -1.081], [-2.162, 3.057, -1.081], [-10.809, 3.057, -1.081], [-6.486, 1.529, 1.081], [-2.162, 1.529, 1.081], [-10.809, 1.529, 1.081], [-4.324, 0.0, 1.081], [0.0, 0.0, 1.081], [-8.647, 0.0, 1.081], [-4.324, 4.586, 3.243], [0.0, 4.586, 3.243], [-8.647, 4.586, 3.243], [-2.162, 3.057, 3.243], [-10.809, 3.057, 3.243], [-6.486, 3.057, 3.243], [-2.162, 1.529, 5.405], [-10.809, 1.529, 5.405], [-6.486, 1.529, 5.405], [0.0, 0.0, 5.405], [-8.647, 0.0, 5.405], [-4.324, 0.0, 5.405], [-0.002, 4.565, 7.531], [-8.634, 4.57, 7.54], [-10.801, 3.061, 7.564], [-4.322, 4.585, 7.567], [-2.173, 3.052, 7.573], [-6.469, 3.046, 7.578], [-0.012, 0.051, 9.616], [-8.616, 0.036, 9.646], [-4.318, -0.008, 9.732], [-10.797, 1.512, 9.704], [-2.175, 1.525, 9.738], [-6.46, 1.526, 9.752], [-12.955, 4.556, 11.705], [-8.649, 4.543, 11.743], [-4.298, 4.51, 11.867], [-10.826, 2.92, 11.954], [-2.011, 2.816, 12.076], [-6.576, 2.815, 12.101], [-0.362, 2.063, 14.234], [-0.311, 5.191, 14.24], [-8.122, 5.188, 14.258], [-8.06, 2.057, 14.25], [-5.491, 5.158, 14.29], [-10.706, 2.007, 14.249], [-2.949, 5.15, 14.296], [-5.544, 2.028, 14.282], [-2.891, 2.017, 14.28], [-10.691, 5.138, 14.374], [-6.813, 3.664, 15.737], [-1.614, 3.659, 15.726], [-12.015, 3.598, 15.73], [-9.385, 3.582, 15.742], [-12.019, 0.543, 15.745], [-9.384, 0.56, 15.751], [-1.613, 0.474, 15.753], [-4.217, 0.568, 15.761], [-4.217, 3.57, 15.762], [-6.813, 0.47, 15.762], [-0.336, 2.078, 17.147], [-8.088, 2.077, 17.157], [-5.533, 2.076, 17.165], [-2.895, 2.075, 17.162], [-10.699, 5.119, 17.176], [-10.705, 2.075, 17.164], [-2.93, 5.114, 17.196], [-5.496, 5.113, 17.203], [-8.121, 5.11, 17.211], [-0.312, 5.108, 17.209], [-11.993, 3.572, 18.625], [-11.998, 0.558, 18.606], [-1.619, 3.578, 18.628], [-1.616, 0.551, 18.606], [-4.212, 3.566, 18.632], [-4.213, 0.563, 18.609], [-6.809, 3.581, 18.631], [-6.81, 0.548, 18.609], [-9.408, 3.57, 18.626], [-9.404, 0.56, 18.608], [-10.7, 5.123, 20.016], [-10.7, 2.063, 20.072], [-0.32, 5.123, 20.034], [-0.319, 2.064, 20.053], [-2.915, 5.122, 20.023], [-2.915, 2.062, 20.065], [-5.51, 5.122, 20.026], [-5.51, 2.063, 20.063], [-8.109, 5.124, 20.034], [-8.109, 2.064, 20.055], [-11.997, 3.616, 21.48], [-11.992, 0.513, 21.466], [-1.617, 3.606, 21.479], [-1.619, 0.52, 21.462], [-4.212, 3.62, 21.477], [-4.212, 0.508, 21.459], [-6.809, 3.605, 21.478], [-6.808, 0.522, 21.461], [-9.403, 3.616, 21.479], [-9.407, 0.513, 21.466]]}}], "notes_on_the_results": {"notes": ["the search could add or remove atoms at the chemical potentials given, as if from a reservoir, and the interface energy includes what that gained; had the two crystals been their only source, with pure elements left over, the same cells would give 1.39 J/m², or less if those elements reacted in turn", "the calculated gap is 0.2 to 0.4 eV narrower than the measured one"]}, "run_times": ["structure search with the learned potential PET-MAD, 8 runs (162 to 243 atoms): 711 to 1,338 s each on 16 vCPUs (AMD EPYC, Intel Xeon).", "r²SCAN relaxation in our DFT code, 3 runs (213 to 231 atoms): 277 to 459 s each on 60 vCPUs (AMD EPYC, Intel Xeon).", "r²SCAN single point in our DFT code (231 atoms): 1,826 s on 60 vCPUs (Intel Xeon).", "r²SCAN single point in our DFT code, 3 runs (162 to 231 atoms): 106 to 591 s each on 60 vCPUs (AMD EPYC, Intel Xeon).", "r²SCAN relaxation in our DFT code (162 atoms): 330 s on 16 vCPUs (AMD EPYC)."]}